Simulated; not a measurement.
{"formula": "AgBiOSe", "space_group": "P4/nmm", "property": "dielectric response", "method": {"name": "r²SCAN perturbation theory, at 0 K", "program": "dft", "known_error": "In our tests of r²SCAN on salts of Pb or Bi, without spin–orbit coupling, the electronic permittivity was typically 26% too low where it was over 10 (6 crystals)."}, "notes": ["The indices and the reflectance, at normal incidence, hold well below the gap and above the vibrations, and the polarisability is by Clausius and Mossotti's relation. A single permittivity is a mean over directions, and the single index and the reflectance follow from the mean electronic permittivity. The principal indices are listed lowest first, and the birefringence is their spread.", "Tensors have x along a and y in the plane of a and b, and a Born tensor is that of the atom at its site's listed position, with a row for each direction of the field.", "The listed frequencies are harmonic, at Γ and transverse, with each degenerate set given once. Stability away from Γ wasn't calculated.", "The remaining notes are on the crystal's structure and ground state.", "The ground state's two gaps alone don't show whether spin–orbit coupling has inverted the bands.", "r²SCAN puts Cu's and Ag's filled d levels too high, so such a compound's gap is typically 0.6 to 1.1 eV too narrow, and can close.", "With spin–orbit coupling a gap in r²SCAN is usually too narrow, unless the bands are inverted, so it needn't be nearer the real one than the gap without."], "caution": "Some of these results are doubtful; see the notes after them.", "structure": {"origin_choice": 2, "cell": {"a": 3.992, "c": 9.575}, "sites": [["Ag", "2a", 0.75, 0.25, 0], ["Bi", "2c", 0.25, 0.25, 0.3716], ["O", "2b", 0.75, 0.25, 0.5], ["Se", "2c", 0.25, 0.25, 0.7982]], "relaxed_in": "r²SCAN", "starting_structure": "a calculated one, made by putting other elements into a structure from the Materials Project or the Crystallography Open Database and relaxing it with the learned potential PET-OMat"}, "values": {"static_permittivity": null, "electronic_permittivity": 11.2, "ionic_permittivity": null, "refractive_index": 3.35, "principal_refractive_indices": [3.215, 3.409, 3.409], "birefringence": 0.193, "reflectance_below_the_gap": 0.291, "electronic_polarisability_Å3_per_formula_unit": 14.1, "static_permittivity_tensor": null, "electronic_permittivity_tensor": [[11.6, 0, 0], [0, 11.6, 0], [0, 0, 10.3]], "born_charges_e": [{"site": "Ag", "mean": 1.35, "tensor": [[1.29, 0, 0], [0, 1.29, 0], [0, 0, 1.47]]}, {"site": "Bi", "mean": 6.11, "tensor": [[6.44, 0, 0], [0, 6.44, 0], [0, 0, 5.43]]}, {"site": "O", "mean": -4.16, "tensor": [[-4.23, 0, 0], [0, -4.23, 0], [0, 0, -4.02]]}, {"site": "Se", "mean": -3.3, "tensor": [[-3.5, 0, 0], [0, -3.5, 0], [0, 0, -2.88]]}], "infrared_active_frequencies_cm-1": [21, 38, 76, 133, 234, 411], "permittivity_that_each_adds": null, "other_optical_frequencies_cm-1": [52, 64, 93, 141, 143, 168, 354, 395], "highest_polar_longitudinal_frequency_cm-1": 484}, "ground_state": {"method": "r²SCAN", "program": "dft", "energy_above_hull_meV_per_atom": 0, "magnetic_order": "none"}, "notes_on_the_results": {"notes": ["The least direct gap is only 0.95 eV in r²SCAN, whose gaps are usually too narrow, and spin–orbit coupling is left out, so the electronic permittivity and the figures that follow from it may be far off.", "The static permittivity is too unsure to count as a result. It rests on a polar vibration so soft, at 21 cm⁻¹, that a small error in the forces would change it by more than a fifth. As calculated, the static permittivity would be 704 in the plane of a and b and 30.6 along c, with a mean of 480. The polar vibrations' mean frequency, weighted by what each adds and taken over inverse squares, is only roughly 22 cm⁻¹.", "The lowest optical vibration's kinetic energy is 54% Se and 40% Bi, and the highest one's 92% O.", "Spin–orbit coupling may invert the bands, and these values, which leave it out, could then be far off.", "The structure's symmetry forbids piezoelectricity."]}, "run_times": {"this_property": ["r²SCAN DFPT Γ-point phonons, permittivity and Born charges with their ground state (8 atoms, 144 k-points, 486-point k-mesh for the density and further k-points of its own for the field's response): 55 s on 16 vCPUs (AMD EPYC).", "r²SCAN DFPT Γ-point phonons with their ground state (8 atoms, 588 k-points): 57 s on 16 vCPUs (AMD EPYC).", "Together these used 30 vCPU-minutes."]}}